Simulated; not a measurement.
{"formula": "Zr2IrPdCu2Al2", "space_group": "P-4m2", "property": "Mössbauer parameters", "of": {"nucleus": "193Ir"}, "method": {"name": "r²SCAN", "program": "dft", "known_error": "These runs use's own PAW data, which differ from the ground state's."}, "notes": ["Spin–orbit coupling is left out, which can move the gradients at and beside Ir. In our tests it moved some heavy elements' by next to nothing, and Bi's in Bi₂Se₃ by over half."], "structure": {"cell": {"a": 4.459, "c": 6.31}, "sites": [["Zr", "2g", 0, 0.5, 0.2479], ["Ir", "1a", 0, 0, 0], ["Pd", "1c", 0.5, 0.5, 0.5], ["Cu", "1b", 0.5, 0.5, 0], ["Cu", "1d", 0, 0, 0.5], ["Al", "2g", 0, 0.5, 0.7543]], "relaxed_in": "r²SCAN", "starting_structure": "a calculated one from the Open Quantum Materials Database"}, "values": {"sites": {"Ir": {"isomer_shift_mm_per_s": 1.32, "quadrupole_splitting_mm_per_s": 0.49, "Vzz_1e21_V_per_m2": 3.16, "asymmetry": 0, "Vzz_axis": "along c"}}}, "ground_state": {"method": "r²SCAN", "program": "dft", "energy_above_hull_meV_per_atom": 76, "magnetic_order": "none"}, "notes_on_the_results": {"notes": ["The parameters are for atoms at rest. Velocities are for the γ ray of 73 keV. The splitting has the sign of eQVzz, for the ground level's tabulated quadrupole moment Q of +751 mb (Stone, IAEA, INDC(NDS)-0833, 2021).", "By Löwdin's projections in the DFT code, Ir's d orbitals hold 8.06 electrons, and dxy + dx²−y² − (dxz + dyz)/2 − dz² is −0.03, with z along the axis of Vzz. These counts move charge from anions to cations, so they compare only between sites with like neighbours, and to about 0.03 electron. A positive imbalance makes Vzz more positive, but uneven p orbitals, which aren't counted, often outweigh it.", "The isomer shift is against Ir metal, from the density at the nucleus by a straight line that is fitted to the measured shifts of 7 sites. So few sites make the known error itself unsure, and five of them are complex ions, which we calculated in salts of our own choice."]}, "run_times": {"this_property": ["r²SCAN single point with electric field gradients (8 atoms, 2,916 k-points): 2.0 min on 4 vCPUs (Intel Xeon).", "r²SCAN single point with electric field gradients on a coarser k-mesh as a check (8 atoms, 1,372 k-points): 41 s on 4 vCPUs (Intel Xeon).", "r²SCAN single point (8 atoms, 720 k-points): 39 s on 4 vCPUs (AMD EPYC).", "Together these used 13 vCPU-minutes."]}}